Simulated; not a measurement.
{"formula": "BiCuS3", "space_group": "Pnma", "property": "spin–orbit splittings at the band edges", "method": {"name": "r²SCAN with spin–orbit coupling", "program": "dft", "known_error": "In our tests on 11 semiconductors with no atom heavier than tellurium, r²SCAN's split-off energies were typically 5% under the measured ones (in Carrier and Wei, arXiv:cond-mat/0403409), while its gaps are usually too narrow, and its spin splittings have had only one test against measurement (Sakano et al., arXiv:1205.3005)."}, "notes": ["The bands, and so the gap, were made self-consistent with spin–orbit coupling, with no atom moved.", "The crystal has an inversion, which with time reversal keeps every level twofold, so no band's spins are split.", "Coordinates of k are in the reciprocal axes of the conventional cell.", "The remaining notes are on the crystal's structure and ground state.", "The ground state's two gaps alone don't show whether spin–orbit coupling has inverted the bands.", "r²SCAN puts Cu's and Ag's filled d levels too high, so such a compound's gap is typically 0.6 to 1.1 eV too narrow, and can close.", "With spin–orbit coupling a gap in r²SCAN is usually too narrow, unless the bands are inverted, so it needn't be nearer the real one than the gap without."], "caution": "Some of these results are doubtful; see the notes after them.", "structure": {"cell": {"a": 6.484, "b": 10.592, "c": 6.609}, "sites": [["Bi", "4a", 0, 0, 0], ["Cu", "4c", 0.1889, 0.25, 0.3977], ["S", "4c", 0.0471, 0.25, 0.0874], ["S", "8d", 0.08, 0.0699, 0.5824]], "relaxed_in": "r²SCAN", "starting_structure": "a calculated one from the Alexandria database"}, "values": {"r²SCAN_gap_without_the_coupling_eV": 0.45, "r²SCAN_gap_with_the_coupling_eV": 0.2, "valence_top_at": "Γ", "conduction_bottom_at": "near k = (0, 0.02, 0.5)", "valence_spin_splitting_meV": 0, "valence_spin_splitting_coefficient_α_eV_Å": 0, "conduction_spin_splitting_meV": 0, "conduction_spin_splitting_coefficient_α_eV_Å": 0}, "ground_state": {"method": "r²SCAN", "program": "dft", "energy_above_hull_meV_per_atom": 108, "magnetic_order": "none"}, "notes_on_the_results": {"notes": ["In so narrow a gap the coupling may have inverted the bands, which this calculation doesn't check.", "Without the coupling, neither edge is a threefold level that lies clear of the other bands, so no split-off energy is given."]}, "run_times": {"this_property": ["r²SCAN+SOC single point with band energies (20 atoms, 36 k-points, with a search for the band edges over many further k-points): 31 s on 16 vCPUs (AMD EPYC)."]}}